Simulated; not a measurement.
{"formula": "CsMnInTe3", "space_group": "C2/c", "property": "Bader charges", "method": {"name": "r²SCAN+rVV10, with Bader's analysis of the density", "program": "our DFT code", "known_error": "In our tests on over 100 crystals, our DFT code's and VASP's mean charges of an element differed by 0.01 e in the median, and by about 0.3 e at most, in perchlorates, where our DFT code's match a calculation with all the electrons."}, "notes": ["A Bader charge is not an oxidation state: in a salt it's usually smaller, and in an alloy it also counts how the atoms share the space.", "Our own script averages the atoms' charges, and gives any maximum of the density on a bond between two like atoms of a non-metal or metalloid to those atoms.", "The values leave out spin–orbit coupling.", "The remaining notes are on the crystal's structure and ground state.", "Without a U, the gap in r²SCAN+rVV10 of a compound with moments on an open d shell can be several times too narrow.", "With spin–orbit coupling a gap in r²SCAN+rVV10 is usually too narrow, so it needn't be nearer the real one than the gap without.", "r²SCAN+rVV10 can choose the wrong magnetic order, or give one to a crystal that really has none."], "caution": "The crystal's structure or ground state is in some doubt; see the notes after the results.", "values": {"mean_charges_e": {"Cs": 0.8, "Mn": 0.95, "In": 0.83, "Te": -0.86}, "mean_basin_volumes_Å3": {"Cs": 41.5, "Mn": 17.1, "In": 24.1, "Te": 49.5}}, "structure": {"cell": {"a": 12.407, "b": 12.407, "c": 24.315, "beta": 97.33}, "sites": [["Cs", "8f", 0.0823, 0.1874, 0.0793], ["Cs", "8f", 0.1678, 0.4374, 0.4209], ["Mn", "4e", 0, 0.0615, 0.25], ["Mn", "4e", 0, 0.5634, 0.25], ["Mn", "8f", 0.249, 0.1876, 0.75], ["In", "8f", 0.0316, 0.1875, 0.8765], ["In", "8f", 0.2182, 0.4375, 0.6229], ["Te", "8f", 0.075, 0.3123, 0.5509], ["Te", "8f", 0.0984, 0.4274, 0.1838], ["Te", "8f", 0.1189, 0.0522, 0.684], ["Te", "8f", 0.1315, 0.1975, 0.3162], ["Te", "8f", 0.1519, 0.323, 0.816], ["Te", "8f", 0.1745, 0.0628, 0.9491]], "relaxed_in": "r²SCAN+rVV10", "starting_structure": "a measured one from the Crystallography Open Database"}, "ground_state": {"method": "r²SCAN+rVV10", "program": "our DFT code", "energy_above_hull_meV_per_atom": 3, "magnetic_order": "antiferromagnetic"}, "notes_on_the_results": {"notes": ["The remaining notes are on the crystal's structure and ground state.", "The ground state's band edges weren't searched for again with spin–orbit coupling, so its gap with that may be too wide."]}, "run_times": {"this_property": ["Our DFT code, r²SCAN+rVV10 single point with Bader charges (48 atoms, 24 k-points, spin-polarised): 12 min on 16 vCPUs (Intel Xeon)."]}}